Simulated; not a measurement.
{"material": "amorphous Ba₀.₈Y₀.₂O₁.₁ on GaN", "family": "amorphous insulators on GaN and silicon carbide", "design": {"channel": "GaN", "host": "Ba", "guest": "Y", "share": 0.2, "nitrogen": 0}, "what": "one periodic stack of amorphous Ba₀.₈Y₀.₂O₁.₁ and GaN(0001), with two interfaces", "formula": "Ba40Ga120Y10H18N120O64", "method": "Quenched from the melt with the learned potential PET-MAD, and partly relaxed in r²SCAN with the channel's inner planes held. The barriers use this stack's line-up, HSE06 edges for the channel, and dielectric-dependent PBE0 edges for the vibrating glass. The channel is two mirrored halves, whose backs are capped with hydrogen and face each other across a gap.", "check_against_measurements": {"summary": "Barriers for holes were compared with 18 photoemission values from three groups, mostly of simple oxides on GaN. A change of insulator within one group's values was 0.63 eV off, against 1.03 eV for predicting no change, but among the metal oxides alone it was hardly better than predicting no change. Barriers for electrons failed the same check (1.6 eV off, no better than no change), and oxynitrides, the interface's own dipole and the other properties are unchecked.", "properties": {"barrier for holes": {"bar": "missed, with an error in a change of 0.63 eV, where 0.5 was allowed and predicting no change gives 1.03", "least_change_taken_as_resolved": "0.65 eV"}}, "failed": {"barrier for electrons": "an error in a change of 1.63 eV, against a bar of 0.50 and 1.60 for predicting no change"}}, "known_limit": "Against 12 measured cases on GaN and SiC, ten of this method's conduction edges were within about 0.8 eV, as often high as low. MgO's was about 3 eV too low, and that of an oxide of Al and Ti 1.5 eV too high. So a change in the barrier for electrons between insulators was no better than predicting none.", "caveats": ["By our own rule, a cell is partly crystallised if its cations' strongest Bragg peak is over half a perfect crystal's. Glassy ones have 0.15 to 0.4 of it, and some lie between.", "The hybrid's gaps of these glasses can miss those of real films by about 2 eV either way. Silica's is 9.9 eV against a measured 8.9 (Afanas'ev and Stesmans, 2000), and MgO's barriers on GaN are 2.3 eV for holes and 0.1 for electrons, against a measured 1.2 and 2.8 (Supardan and colleagues, 2019)."], "quench_ps": 13.8, "partly_crystallised": false, "strongest_bragg_peak_of_the_cations": 0.266, "barriers_ev": {"electrons": 1.018, "holes": -0.075}, "r2scan_gap_at_one_k_point_ev": 1.67, "largest_force_left_ev_angstrom": 0.179, "structure_from_learned_potential": {"lattice_angstrom": [[9.567, 5.524, 0.0], [-9.567, 5.524, 0.0], [0.0, 0.0, 54.589]], "sites_fractional": [["Ga", 0.0018, 0.4934, 0.5164], ["Ga", 0.1668, 0.8333, 0.5058], ["Ga", 0.0048, 0.0086, 0.5152], ["Ga", 0.1778, 0.3389, 0.5166], ["Ga", 0.3417, 0.6915, 0.5122], ["Ga", 0.3337, 0.166, 0.5146], ["Ga", 0.5035, 0.5214, 0.5145], ["Ga", 0.675, 0.8367, 0.5041], ["Ga", 0.4878, 0.9829, 0.5137], ["Ga", 0.6606, 0.3366, 0.5165], ["Ga", 0.8414, 0.6697, 0.5166], ["Ga", 0.8194, 0.156, 0.5165], ["N", 0.1632, 0.6639, 0.5014], ["N", 0.3341, 0.0011, 0.5009], ["N", 0.1712, 0.1711, 0.5024], ["N", 0.3336, 0.5153, 0.5029], ["N", 0.5108, 0.838, 0.4986], ["N", 0.4973, 0.3438, 0.5036], ["N", 0.6776, 0.6702, 0.5014], ["N", 0.8394, 0.0054, 0.5011], ["N", 0.6546, 0.163, 0.5042], ["N", 0.8354, 0.4989, 0.5042], ["N", 0.0013, 0.8381, 0.5022], ["N", 0.9974, 0.324, 0.5046], ["Ga", 0.1651, 0.6631, 0.4653], ["Ga", 0.3356, 0.003, 0.4651], ["Ga", 0.1678, 0.1679, 0.4669], ["Ga", 0.3327, 0.5006, 0.4669], ["Ga", 0.4993, 0.8338, 0.4637], ["Ga", 0.5, 0.3346, 0.4674], ["Ga", 0.6676, 0.6634, 0.4653], ["Ga", 0.8375, 0.0047, 0.4653], ["Ga", 0.6657, 0.1671, 0.4675], ["Ga", 0.8337, 0.4993, 0.4677], ["Ga", 0.9971, 0.8338, 0.4659], ["Ga", 0.0001, 0.3316, 0.468], ["N", 0.0, 0.5, 0.4547], ["N", 0.1667, 0.8333, 0.4547], ["N", 0.0, 0.0, 0.4547], ["N", 0.1667, 0.3333, 0.4547], ["N", 0.3333, 0.6667, 0.4547], ["N", 0.3333, 0.1667, 0.4547], ["N", 0.5, 0.5, 0.4547], ["N", 0.6667, 0.8333, 0.4547], ["N", 0.5, 0.0, 0.4547], ["N", 0.6667, 0.3333, 0.4547], ["N", 0.8333, 0.6667, 0.4547], ["N", 0.8333, 0.1667, 0.4547], ["Ga", 0.0, 0.5, 0.4188], ["Ga", 0.1667, 0.8333, 0.4188], ["Ga", 0.0, 0.0, 0.4188], ["Ga", 0.1667, 0.3333, 0.4188], ["Ga", 0.3333, 0.6667, 0.4188], ["Ga", 0.3333, 0.1667, 0.4188], ["Ga", 0.5, 0.5, 0.4188], ["Ga", 0.6667, 0.8333, 0.4188], ["Ga", 0.5, 0.0, 0.4188], ["Ga", 0.6667, 0.3333, 0.4188], ["Ga", 0.8333, 0.6667, 0.4188], ["Ga", 0.8333, 0.1667, 0.4188], ["N", 0.1667, 0.6667, 0.4071], ["N", 0.3333, 1.0, 0.4071], ["N", 0.1667, 0.1667, 0.4071], ["N", 0.3333, 0.5, 0.4071], ["N", 0.5, 0.8333, 0.4071], ["N", 0.5, 0.3333, 0.4071], ["N", 0.6667, 0.6667, 0.4071], ["N", 0.8333, 1.0, 0.4071], ["N", 0.6667, 0.1667, 0.4071], ["N", 0.8333, 0.5, 0.4071], ["N", 0.0, 0.8333, 0.4071], ["N", 1.0, 0.3333, 0.4071], ["Ga", 0.1667, 0.6667, 0.3712], ["Ga", 0.3333, 1.0, 0.3712], ["Ga", 0.1667, 0.1667, 0.3712], ["Ga", 0.3333, 0.5, 0.3712], ["Ga", 0.5, 0.8333, 0.3712], ["Ga", 0.5, 0.3333, 0.3712], ["Ga", 0.6667, 0.6667, 0.3712], ["Ga", 0.8333, 1.0, 0.3712], ["Ga", 0.6667, 0.1667, 0.3712], ["Ga", 0.8333, 0.5, 0.3712], ["Ga", 0.0, 0.8333, 0.3712], ["Ga", 1.0, 0.3333, 0.3712], ["N", 0.0, 0.5, 0.3595], ["N", 0.1667, 0.8333, 0.3595], ["N", 0.0, 0.0, 0.3595], ["N", 0.1667, 0.3333, 0.3595], ["N", 0.3333, 0.6667, 0.3595], ["N", 0.3333, 0.1667, 0.3595], ["N", 0.5, 0.5, 0.3595], ["N", 0.6667, 0.8333, 0.3595], ["N", 0.5, 0.0, 0.3595], ["N", 0.6667, 0.3333, 0.3595], ["N", 0.8333, 0.6667, 0.3595], ["N", 0.8333, 0.1667, 0.3595], ["Ga", 0.0, 0.5, 0.3237], ["Ga", 0.1667, 0.8333, 0.3237], ["Ga", 0.0, 0.0, 0.3237], ["Ga", 0.1667, 0.3333, 0.3237], ["Ga", 0.3333, 0.6667, 0.3237], ["Ga", 0.3333, 0.1667, 0.3237], ["Ga", 0.5, 0.5, 0.3237], ["Ga", 0.6667, 0.8333, 0.3237], ["Ga", 0.5, 0.0, 0.3237], ["Ga", 0.6667, 0.3333, 0.3237], ["Ga", 0.8333, 0.6667, 0.3237], ["Ga", 0.8333, 0.1667, 0.3237], ["N", 0.1667, 0.6667, 0.3119], ["N", 0.3333, 1.0, 0.3119], ["N", 0.1667, 0.1667, 0.3119], ["N", 0.3333, 0.5, 0.3119], ["N", 0.5, 0.8333, 0.3119], ["N", 0.5, 0.3333, 0.3119], ["N", 0.6667, 0.6667, 0.3119], ["N", 0.8333, 1.0, 0.3119], ["N", 0.6667, 0.1667, 0.3119], ["N", 0.8333, 0.5, 0.3119], ["N", 0.0, 0.8333, 0.3119], ["N", 1.0, 0.3333, 0.3119], ["H", 0.3333, 1.0, 0.2933], ["H", 0.1667, 0.1667, 0.2933], ["H", 0.3333, 0.5, 0.2933], ["H", 0.5, 0.8333, 0.2933], ["H", 0.6667, 0.6667, 0.2933], ["H", 0.6667, 0.1667, 0.2933], ["H", 0.8333, 0.5, 0.2933], ["H", 0.0, 0.8333, 0.2933], ["H", 1.0, 0.3333, 0.2933], ["Ga", 0.0019, 0.4978, 0.9989], ["Ga", 0.1878, 0.8396, 0.0011], ["Ga", 0.0171, 0.0009, 0.9988], ["Ga", 0.1669, 0.3376, 0.9991], ["Ga", 0.333, 0.668, 0.0072], ["Ga", 0.3361, 0.1731, 0.0087], ["Ga", 0.5062, 0.5021, 0.9979], ["Ga", 0.6692, 0.8365, 0.9991], ["Ga", 0.4817, 0.9824, 0.9999], ["Ga", 0.6672, 0.3278, 0.9974], ["Ga", 0.8403, 0.6663, 0.9972], ["Ga", 0.8392, 0.1648, 0.9975], ["N", 0.1654, 0.6648, 0.0133], ["N", 0.3371, 0.0088, 0.0147], ["N", 0.1694, 0.1737, 0.0128], ["N", 0.3392, 0.502, 0.0113], ["N", 0.5023, 0.8323, 0.0133], ["N", 0.5062, 0.3384, 0.0117], ["N", 0.6726, 0.6688, 0.0102], ["N", 0.8436, 0.9992, 0.0102], ["N", 0.6605, 0.1543, 0.0089], ["N", 0.8329, 0.4959, 0.0103], ["N", 0.0105, 0.8297, 0.0106], ["N", 0.9999, 0.3322, 0.0118], ["Ga", 0.164, 0.6656, 0.0488], ["Ga", 0.3337, 0.9991, 0.0498], ["Ga", 0.1638, 0.167, 0.0486], ["Ga", 0.3342, 0.498, 0.0479], ["Ga", 0.5026, 0.835, 0.0488], ["Ga", 0.5044, 0.3371, 0.0482], ["Ga", 0.6683, 0.6675, 0.0465], ["Ga", 0.835, 0.0006, 0.0465], ["Ga", 0.6666, 0.1654, 0.0461], ["Ga", 0.8335, 0.5, 0.0465], ["Ga", 0.0003, 0.8322, 0.0468], ["Ga", 0.9993, 0.3331, 0.0471], ["N", 0.0, 0.5, 0.0593], ["N", 0.1667, 0.8333, 0.0593], ["N", 0.0, 0.0, 0.0593], ["N", 0.1667, 0.3333, 0.0593], ["N", 0.3333, 0.6667, 0.0593], ["N", 0.3333, 0.1667, 0.0593], ["N", 0.5, 0.5, 0.0593], ["N", 0.6667, 0.8333, 0.0593], ["N", 0.5, 0.0, 0.0593], ["N", 0.6667, 0.3333, 0.0593], ["N", 0.8333, 0.6667, 0.0593], ["N", 0.8333, 0.1667, 0.0593], ["Ga", 0.0, 0.5, 0.0952], ["Ga", 0.1667, 0.8333, 0.0952], ["Ga", 0.0, 0.0, 0.0952], ["Ga", 0.1667, 0.3333, 0.0952], ["Ga", 0.3333, 0.6667, 0.0952], ["Ga", 0.3333, 0.1667, 0.0952], ["Ga", 0.5, 0.5, 0.0952], ["Ga", 0.6667, 0.8333, 0.0952], ["Ga", 0.5, 0.0, 0.0952], ["Ga", 0.6667, 0.3333, 0.0952], ["Ga", 0.8333, 0.6667, 0.0952], ["Ga", 0.8333, 0.1667, 0.0952], ["N", 0.1667, 0.6667, 0.1069], ["N", 0.3333, 1.0, 0.1069], ["N", 0.1667, 0.1667, 0.1069], ["N", 0.3333, 0.5, 0.1069], ["N", 0.5, 0.8333, 0.1069], ["N", 0.5, 0.3333, 0.1069], ["N", 0.6667, 0.6667, 0.1069], ["N", 0.8333, 1.0, 0.1069], ["N", 0.6667, 0.1667, 0.1069], ["N", 0.8333, 0.5, 0.1069], ["N", 0.0, 0.8333, 0.1069], ["N", 1.0, 0.3333, 0.1069], ["Ga", 0.1667, 0.6667, 0.1427], ["Ga", 0.3333, 1.0, 0.1427], ["Ga", 0.1667, 0.1667, 0.1427], ["Ga", 0.3333, 0.5, 0.1427], ["Ga", 0.5, 0.8333, 0.1427], ["Ga", 0.5, 0.3333, 0.1427], ["Ga", 0.6667, 0.6667, 0.1427], ["Ga", 0.8333, 1.0, 0.1427], ["Ga", 0.6667, 0.1667, 0.1427], ["Ga", 0.8333, 0.5, 0.1427], ["Ga", 0.0, 0.8333, 0.1427], ["Ga", 1.0, 0.3333, 0.1427], ["N", 0.0, 0.5, 0.1545], ["N", 0.1667, 0.8333, 0.1545], ["N", 0.0, 0.0, 0.1545], ["N", 0.1667, 0.3333, 0.1545], ["N", 0.3333, 0.6667, 0.1545], ["N", 0.3333, 0.1667, 0.1545], ["N", 0.5, 0.5, 0.1545], ["N", 0.6667, 0.8333, 0.1545], ["N", 0.5, 0.0, 0.1545], ["N", 0.6667, 0.3333, 0.1545], ["N", 0.8333, 0.6667, 0.1545], ["N", 0.8333, 0.1667, 0.1545], ["Ga", 0.0, 0.5, 0.1903], ["Ga", 0.1667, 0.8333, 0.1903], ["Ga", 0.0, 0.0, 0.1903], ["Ga", 0.1667, 0.3333, 0.1903], ["Ga", 0.3333, 0.6667, 0.1903], ["Ga", 0.3333, 0.1667, 0.1903], ["Ga", 0.5, 0.5, 0.1903], ["Ga", 0.6667, 0.8333, 0.1903], ["Ga", 0.5, 0.0, 0.1903], ["Ga", 0.6667, 0.3333, 0.1903], ["Ga", 0.8333, 0.6667, 0.1903], ["Ga", 0.8333, 0.1667, 0.1903], ["N", 0.1667, 0.6667, 0.202], ["N", 0.3333, 1.0, 0.202], ["N", 0.1667, 0.1667, 0.202], ["N", 0.3333, 0.5, 0.202], ["N", 0.5, 0.8333, 0.202], ["N", 0.5, 0.3333, 0.202], ["N", 0.6667, 0.6667, 0.202], ["N", 0.8333, 1.0, 0.202], ["N", 0.6667, 0.1667, 0.202], ["N", 0.8333, 0.5, 0.202], ["N", 0.0, 0.8333, 0.202], ["N", 1.0, 0.3333, 0.202], ["H", 0.3333, 1.0, 0.2207], ["H", 0.1667, 0.1667, 0.2207], ["H", 0.3333, 0.5, 0.2207], ["H", 0.5, 0.8333, 0.2207], ["H", 0.6667, 0.6667, 0.2207], ["H", 0.6667, 0.1667, 0.2207], ["H", 0.8333, 0.5, 0.2207], ["H", 0.0, 0.8333, 0.2207], ["H", 1.0, 0.3333, 0.2207], ["O", 0.0789, 0.0109, 0.9674], ["O", 0.67, 0.6907, 0.9177], ["Ba", 0.2098, 0.809, 0.8205], ["Ba", 0.7441, 0.8317, 0.5665], ["O", 0.3297, 0.174, 0.7868], ["O", 0.8325, 0.6974, 0.7957], ["Ba", 0.5691, 0.0098, 0.8157], ["Ba", 0.343, 0.7951, 0.6924], ["Ba", 0.9623, 0.801, 0.867], ["Ba", 0.356, 0.8743, 0.6282], ["Ba", 0.8382, 0.4743, 0.8133], ["O", 0.0688, 0.948, 0.8272], ["Ba", 0.458, 0.5731, 0.6255], ["O", 0.9094, 0.1402, 0.7281], ["O", 0.7768, 0.9551, 0.8119], ["O", 0.1378, 0.0262, 0.9045], ["O", 0.6448, 0.3197, 0.9643], ["O", 0.0427, 0.5228, 0.9665], ["O", 0.861, 0.18, 0.9643], ["Y", 0.0394, 0.3602, 0.9398], ["O", 0.8837, 0.2848, 0.8387], ["Ba", 0.8636, 0.9365, 0.9434], ["O", 0.349, 0.2602, 0.6578], ["Y", 0.4961, 0.3795, 0.7869], ["Ba", 0.2238, 0.3561, 0.6838], ["Ba", 0.3221, 0.0182, 0.7487], ["Ba", 0.9655, 0.9599, 0.7129], ["O", 0.7891, 0.5454, 0.857], ["Y", 0.6519, 0.8262, 0.8902], ["O", 0.5275, 0.0956, 0.7172], ["O", 0.3481, 0.1419, 0.5475], ["O", 0.7633, 0.093, 0.548], ["O", 0.2033, 0.3482, 0.9146], ["Ba", 0.2764, 0.6011, 0.5702], ["Ba", 0.5445, 0.4413, 0.872], ["Ba", 0.5672, 0.1089, 0.5735], ["O", 0.0369, 0.4961, 0.5491], ["O", 0.1471, 0.7484, 0.6632], ["O", 0.1845, 0.7647, 0.8656], ["Ba", 0.1444, 0.9139, 0.5679], ["Ba", 0.9656, 0.6702, 0.7553], ["Ba", 0.8612, 0.5111, 0.5763], ["O", 0.6374, 0.3767, 0.6884], ["O", 0.3301, 0.8686, 0.9758], ["O", 0.5085, 0.0639, 0.6609], ["O", 0.9523, 0.9973, 0.6045], ["Y", 0.4473, 0.1816, 0.6869], ["O", 0.4109, 0.6059, 0.6758], ["Ba", 0.1934, 0.4513, 0.8174], ["Ba", 0.7697, 0.1422, 0.6882], ["O", 0.3332, 0.0388, 0.602], ["O", 0.6401, 0.3445, 0.5499], ["Ba", 0.7037, 0.1597, 0.7513], ["O", 0.7981, 0.5888, 0.6453], ["O", 0.0904, 0.6979, 0.6008], ["O", 0.8163, 0.6745, 0.7162], ["O", 0.8935, 0.1855, 0.9133], ["Ba", 0.9218, 0.5527, 0.6852], ["Ba", 0.0022, 0.8071, 0.632], ["O", 0.0848, 0.5763, 0.7949], ["Ba", 0.8545, 0.384, 0.8832], ["O", 0.3884, 0.0811, 0.8423], ["O", 0.6384, 0.3558, 0.9108], ["O", 0.7849, 0.2626, 0.607], ["Ba", 0.5917, 0.4549, 0.7291], ["Ba", 0.6044, 0.6901, 0.8215], ["Ba", 0.6729, 0.6755, 0.6771], ["O", 0.2169, 0.4412, 0.6088], ["O", 0.9813, 0.3585, 0.6715], ["O", 0.1483, 0.2379, 0.8548], ["O", 0.4891, 0.3905, 0.5996], ["Ba", 0.0284, 0.4661, 0.6294], ["Ba", 0.3476, 0.9966, 0.8845], ["Y", 0.4483, 0.3628, 0.5616], ["O", 0.4451, 0.4, 0.8242], ["O", 0.4023, 0.7361, 0.8143], ["O", 0.8584, 0.9795, 0.8717], ["Ba", 0.7671, 0.0159, 0.6281], ["O", 0.2118, 0.7532, 0.7341], ["O", 0.2329, 0.3519, 0.5491], ["O", 0.5227, 0.575, 0.5472], ["O", 0.637, 0.8543, 0.9669], ["O", 0.5523, 0.8154, 0.6061], ["O", 0.8488, 0.6697, 0.9631], ["O", 0.5043, 0.4906, 0.964], ["O", 0.0406, 0.9409, 0.7586], ["Ba", 0.6191, 0.3248, 0.6345], ["O", 0.0766, 0.1867, 0.8031], ["O", 0.9938, 0.0118, 0.5481], ["O", 0.529, 0.6657, 0.8662], ["O", 0.1881, 0.3521, 0.9663], ["O", 0.404, 0.477, 0.7661], ["Ba", 0.0877, 0.7281, 0.9426], ["Y", 0.0642, 0.1644, 0.8919], ["Ba", 0.1537, 0.2301, 0.7568], ["Ba", 0.2694, 0.6116, 0.8839], ["Ba", 0.6549, 0.1294, 0.9387], ["Y", 0.2597, 0.1651, 0.826], ["O", 0.4823, 0.8474, 0.9062], ["Ba", 0.4388, 0.6646, 0.9451], ["Y", 0.9312, 0.1203, 0.8364], ["O", 0.6757, 0.3785, 0.7681], ["O", 0.8643, 0.6987, 0.5494], ["Y", 0.674, 0.5039, 0.9413], ["O", 0.8052, 0.9377, 0.6724], ["O", 0.4997, 0.9691, 0.7736], ["O", 0.2982, 0.2043, 0.7153], ["Ba", 0.2398, 0.1938, 0.6173], ["Ba", 0.3557, 0.7025, 0.7664], ["O", 0.0612, 0.5335, 0.914], ["Ba", 0.9968, 0.2145, 0.5722], ["Ba", 0.2865, 0.2244, 0.9445], ["O", 0.3823, 0.8357, 0.5384], ["Y", 0.9442, 0.9222, 0.7945]]}, "structure_after_r2scan": {"lattice_angstrom": [[9.567, 5.524, 0.0], [-9.567, 5.524, 0.0], [0.0, 0.0, 54.589]], "sites_fractional": [["Ga", 0.9972, 0.4901, 0.5164], ["Ga", 0.1686, 0.8313, 0.5076], ["Ga", 0.0029, 0.0065, 0.5155], ["Ga", 0.1749, 0.3368, 0.5168], ["Ga", 0.3383, 0.6868, 0.5129], ["Ga", 0.3305, 0.1629, 0.5148], ["Ga", 0.5029, 0.5178, 0.5147], ["Ga", 0.6733, 0.8356, 0.5053], ["Ga", 0.4861, 0.9814, 0.514], ["Ga", 0.6572, 0.3335, 0.5166], ["Ga", 0.8399, 0.6678, 0.517], ["Ga", 0.8169, 0.1532, 0.5166], ["N", 0.1606, 0.6603, 0.5015], ["N", 0.3333, 0.9999, 0.5008], ["N", 0.1689, 0.1694, 0.5025], ["N", 0.3329, 0.5126, 0.5031], ["N", 0.508, 0.835, 0.4992], ["N", 0.4945, 0.3404, 0.5034], ["N", 0.6763, 0.6695, 0.5016], ["N", 0.8377, 0.0034, 0.5011], ["N", 0.6533, 0.1614, 0.504], ["N", 0.8319, 0.4966, 0.504], ["N", 0.0023, 0.8363, 0.5027], ["N", 0.9952, 0.322, 0.5045], ["Ga", 0.1648, 0.6633, 0.4657], ["Ga", 0.3349, 0.0024, 0.4654], ["Ga", 0.1673, 0.1677, 0.4672], ["Ga", 0.3325, 0.5006, 0.4672], ["Ga", 0.4993, 0.8337, 0.4643], ["Ga", 0.4994, 0.3341, 0.4676], ["Ga", 0.6678, 0.6638, 0.4657], ["Ga", 0.837, 0.004, 0.4656], ["Ga", 0.6653, 0.1669, 0.4677], ["Ga", 0.8331, 0.4991, 0.4679], ["Ga", 0.9981, 0.8338, 0.4665], ["Ga", 0.9997, 0.3312, 0.4682], ["N", 0.0, 0.5, 0.4547], ["N", 0.1667, 0.8333, 0.4547], ["N", 0.0, 0.0, 0.4547], ["N", 0.1667, 0.3333, 0.4547], ["N", 0.3333, 0.6667, 0.4547], ["N", 0.3333, 0.1667, 0.4547], ["N", 0.5, 0.5, 0.4547], ["N", 0.6667, 0.8333, 0.4547], ["N", 0.5, 0.0, 0.4547], ["N", 0.6667, 0.3333, 0.4547], ["N", 0.8333, 0.6667, 0.4547], ["N", 0.8333, 0.1667, 0.4547], ["Ga", 0.0, 0.5, 0.4188], ["Ga", 0.1667, 0.8333, 0.4188], ["Ga", 0.0, 0.0, 0.4188], ["Ga", 0.1667, 0.3333, 0.4188], ["Ga", 0.3333, 0.6667, 0.4188], ["Ga", 0.3333, 0.1667, 0.4188], ["Ga", 0.5, 0.5, 0.4188], ["Ga", 0.6667, 0.8333, 0.4188], ["Ga", 0.5, 0.0, 0.4188], ["Ga", 0.6667, 0.3333, 0.4188], ["Ga", 0.8333, 0.6667, 0.4188], ["Ga", 0.8333, 0.1667, 0.4188], ["N", 0.1667, 0.6667, 0.4071], ["N", 0.3333, 1.0, 0.4071], ["N", 0.1667, 0.1667, 0.4071], ["N", 0.3333, 0.5, 0.4071], ["N", 0.5, 0.8333, 0.4071], ["N", 0.5, 0.3333, 0.4071], ["N", 0.6667, 0.6667, 0.4071], ["N", 0.8333, 1.0, 0.4071], ["N", 0.6667, 0.1667, 0.4071], ["N", 0.8333, 0.5, 0.4071], ["N", 0.0, 0.8333, 0.4071], ["N", 1.0, 0.3333, 0.4071], ["Ga", 0.1667, 0.6667, 0.3712], ["Ga", 0.3333, 1.0, 0.3712], ["Ga", 0.1667, 0.1667, 0.3712], ["Ga", 0.3333, 0.5, 0.3712], ["Ga", 0.5, 0.8333, 0.3712], ["Ga", 0.5, 0.3333, 0.3712], ["Ga", 0.6667, 0.6667, 0.3712], ["Ga", 0.8333, 1.0, 0.3712], ["Ga", 0.6667, 0.1667, 0.3712], ["Ga", 0.8333, 0.5, 0.3712], ["Ga", 0.0, 0.8333, 0.3712], ["Ga", 1.0, 0.3333, 0.3712], ["N", 0.0, 0.5, 0.3595], ["N", 0.1667, 0.8333, 0.3595], ["N", 0.0, 0.0, 0.3595], ["N", 0.1667, 0.3333, 0.3595], ["N", 0.3333, 0.6667, 0.3595], ["N", 0.3333, 0.1667, 0.3595], ["N", 0.5, 0.5, 0.3595], ["N", 0.6667, 0.8333, 0.3595], ["N", 0.5, 0.0, 0.3595], ["N", 0.6667, 0.3333, 0.3595], ["N", 0.8333, 0.6667, 0.3595], ["N", 0.8333, 0.1667, 0.3595], ["Ga", 0.0, 0.5, 0.3237], ["Ga", 0.1667, 0.8333, 0.3237], ["Ga", 0.0, 0.0, 0.3237], ["Ga", 0.1667, 0.3333, 0.3237], ["Ga", 0.3333, 0.6667, 0.3237], ["Ga", 0.3333, 0.1667, 0.3237], ["Ga", 0.5, 0.5, 0.3237], ["Ga", 0.6667, 0.8333, 0.3237], ["Ga", 0.5, 0.0, 0.3237], ["Ga", 0.6667, 0.3333, 0.3237], ["Ga", 0.8333, 0.6667, 0.3237], ["Ga", 0.8333, 0.1667, 0.3237], ["N", 0.1667, 0.6667, 0.3119], ["N", 0.3333, 1.0, 0.3119], ["N", 0.1667, 0.1667, 0.3119], ["N", 0.3333, 0.5, 0.3119], ["N", 0.5, 0.8333, 0.3119], ["N", 0.5, 0.3333, 0.3119], ["N", 0.6667, 0.6667, 0.3119], ["N", 0.8333, 1.0, 0.3119], ["N", 0.6667, 0.1667, 0.3119], ["N", 0.8333, 0.5, 0.3119], ["N", 0.0, 0.8333, 0.3119], ["N", 1.0, 0.3333, 0.3119], ["H", 0.3333, 1.0, 0.2933], ["H", 0.1667, 0.1667, 0.2933], ["H", 0.3333, 0.5, 0.2933], ["H", 0.5, 0.8333, 0.2933], ["H", 0.6667, 0.6667, 0.2933], ["H", 0.6667, 0.1667, 0.2933], ["H", 0.8333, 0.5, 0.2933], ["H", 0.0, 0.8333, 0.2933], ["H", 1.0, 0.3333, 0.2933], ["Ga", 0.0012, 0.4985, 0.999], ["Ga", 0.1856, 0.8393, 0.0007], ["Ga", 0.0142, 0.0006, 0.9986], ["Ga", 0.1646, 0.3375, 0.9984], ["Ga", 0.3309, 0.6696, 0.0067], ["Ga", 0.3349, 0.1731, 0.0079], ["Ga", 0.503, 0.5012, 0.9979], ["Ga", 0.6653, 0.8356, 0.9988], ["Ga", 0.4806, 0.9823, 0.9998], ["Ga", 0.6661, 0.3286, 0.9976], ["Ga", 0.8373, 0.6654, 0.997], ["Ga", 0.8363, 0.1648, 0.9973], ["N", 0.1638, 0.6657, 0.0136], ["N", 0.3353, 0.0086, 0.0145], ["N", 0.1681, 0.1736, 0.0124], ["N", 0.3362, 0.5025, 0.0112], ["N", 0.5008, 0.8328, 0.0135], ["N", 0.5047, 0.3383, 0.0119], ["N", 0.6702, 0.6683, 0.0102], ["N", 0.8407, 0.9985, 0.0101], ["N", 0.659, 0.1551, 0.0093], ["N", 0.832, 0.4967, 0.0105], ["N", 0.0083, 0.8293, 0.0104], ["N", 0.9983, 0.3319, 0.0117], ["Ga", 0.1639, 0.6658, 0.0487], ["Ga", 0.3337, 0.9995, 0.0494], ["Ga", 0.1639, 0.1672, 0.0482], ["Ga", 0.3338, 0.4983, 0.0475], ["Ga", 0.5023, 0.8349, 0.0487], ["Ga", 0.5038, 0.3367, 0.048], ["Ga", 0.668, 0.6675, 0.0462], ["Ga", 0.8346, 0.0004, 0.0462], ["Ga", 0.6662, 0.1652, 0.046], ["Ga", 0.8334, 0.5002, 0.0463], ["Ga", 0.0001, 0.8319, 0.0465], ["Ga", 0.9992, 0.333, 0.0469], ["N", 0.0, 0.5, 0.0593], ["N", 0.1667, 0.8333, 0.0593], ["N", 0.0, 0.0, 0.0593], ["N", 0.1667, 0.3333, 0.0593], ["N", 0.3333, 0.6667, 0.0593], ["N", 0.3333, 0.1667, 0.0593], ["N", 0.5, 0.5, 0.0593], ["N", 0.6667, 0.8333, 0.0593], ["N", 0.5, 0.0, 0.0593], ["N", 0.6667, 0.3333, 0.0593], ["N", 0.8333, 0.6667, 0.0593], ["N", 0.8333, 0.1667, 0.0593], ["Ga", 0.0, 0.5, 0.0952], ["Ga", 0.1667, 0.8333, 0.0952], ["Ga", 0.0, 0.0, 0.0952], ["Ga", 0.1667, 0.3333, 0.0952], ["Ga", 0.3333, 0.6667, 0.0952], ["Ga", 0.3333, 0.1667, 0.0952], ["Ga", 0.5, 0.5, 0.0952], ["Ga", 0.6667, 0.8333, 0.0952], ["Ga", 0.5, 0.0, 0.0952], ["Ga", 0.6667, 0.3333, 0.0952], ["Ga", 0.8333, 0.6667, 0.0952], ["Ga", 0.8333, 0.1667, 0.0952], ["N", 0.1667, 0.6667, 0.1069], ["N", 0.3333, 1.0, 0.1069], ["N", 0.1667, 0.1667, 0.1069], ["N", 0.3333, 0.5, 0.1069], ["N", 0.5, 0.8333, 0.1069], ["N", 0.5, 0.3333, 0.1069], ["N", 0.6667, 0.6667, 0.1069], ["N", 0.8333, 1.0, 0.1069], ["N", 0.6667, 0.1667, 0.1069], ["N", 0.8333, 0.5, 0.1069], ["N", 0.0, 0.8333, 0.1069], ["N", 1.0, 0.3333, 0.1069], ["Ga", 0.1667, 0.6667, 0.1427], ["Ga", 0.3333, 1.0, 0.1427], ["Ga", 0.1667, 0.1667, 0.1427], ["Ga", 0.3333, 0.5, 0.1427], ["Ga", 0.5, 0.8333, 0.1427], ["Ga", 0.5, 0.3333, 0.1427], ["Ga", 0.6667, 0.6667, 0.1427], ["Ga", 0.8333, 1.0, 0.1427], ["Ga", 0.6667, 0.1667, 0.1427], ["Ga", 0.8333, 0.5, 0.1427], ["Ga", 0.0, 0.8333, 0.1427], ["Ga", 1.0, 0.3333, 0.1427], ["N", 0.0, 0.5, 0.1545], ["N", 0.1667, 0.8333, 0.1545], ["N", 0.0, 0.0, 0.1545], ["N", 0.1667, 0.3333, 0.1545], ["N", 0.3333, 0.6667, 0.1545], ["N", 0.3333, 0.1667, 0.1545], ["N", 0.5, 0.5, 0.1545], ["N", 0.6667, 0.8333, 0.1545], ["N", 0.5, 0.0, 0.1545], ["N", 0.6667, 0.3333, 0.1545], ["N", 0.8333, 0.6667, 0.1545], ["N", 0.8333, 0.1667, 0.1545], ["Ga", 0.0, 0.5, 0.1903], ["Ga", 0.1667, 0.8333, 0.1903], ["Ga", 0.0, 0.0, 0.1903], ["Ga", 0.1667, 0.3333, 0.1903], ["Ga", 0.3333, 0.6667, 0.1903], ["Ga", 0.3333, 0.1667, 0.1903], ["Ga", 0.5, 0.5, 0.1903], ["Ga", 0.6667, 0.8333, 0.1903], ["Ga", 0.5, 0.0, 0.1903], ["Ga", 0.6667, 0.3333, 0.1903], ["Ga", 0.8333, 0.6667, 0.1903], ["Ga", 0.8333, 0.1667, 0.1903], ["N", 0.1667, 0.6667, 0.202], ["N", 0.3333, 1.0, 0.202], ["N", 0.1667, 0.1667, 0.202], ["N", 0.3333, 0.5, 0.202], ["N", 0.5, 0.8333, 0.202], ["N", 0.5, 0.3333, 0.202], ["N", 0.6667, 0.6667, 0.202], ["N", 0.8333, 1.0, 0.202], ["N", 0.6667, 0.1667, 0.202], ["N", 0.8333, 0.5, 0.202], ["N", 0.0, 0.8333, 0.202], ["N", 1.0, 0.3333, 0.202], ["H", 0.3333, 1.0, 0.2207], ["H", 0.1667, 0.1667, 0.2207], ["H", 0.3333, 0.5, 0.2207], ["H", 0.5, 0.8333, 0.2207], ["H", 0.6667, 0.6667, 0.2207], ["H", 0.6667, 0.1667, 0.2207], ["H", 0.8333, 0.5, 0.2207], ["H", 0.0, 0.8333, 0.2207], ["H", 1.0, 0.3333, 0.2207], ["O", 0.0732, 0.0071, 0.9672], ["O", 0.6503, 0.6794, 0.9188], ["Ba", 0.1356, 0.7679, 0.822], ["Ba", 0.7392, 0.8241, 0.568], ["O", 0.2598, 0.1344, 0.7873], ["O", 0.7591, 0.6597, 0.7965], ["Ba", 0.495, 0.9648, 0.8169], ["Ba", 0.3062, 0.7555, 0.6957], ["Ba", 0.8939, 0.7641, 0.8678], ["Ba", 0.3512, 0.859, 0.6302], ["Ba", 0.7677, 0.4336, 0.8128], ["O", 0.9973, 0.9104, 0.8286], ["Ba", 0.4334, 0.5494, 0.6258], ["O", 0.8399, 0.0934, 0.7317], ["O", 0.7084, 0.9166, 0.8146], ["O", 0.0909, 0.0073, 0.9067], ["O", 0.6428, 0.3214, 0.9648], ["O", 0.0454, 0.5257, 0.967], ["O", 0.8512, 0.1786, 0.9644], ["Y", 0.0222, 0.3544, 0.9397], ["O", 0.847, 0.2676, 0.8395], ["Ba", 0.8516, 0.9176, 0.9429], ["O", 0.3395, 0.2369, 0.6585], ["Y", 0.4262, 0.3392, 0.7871], ["Ba", 0.2032, 0.3252, 0.6842], ["Ba", 0.256, 0.9773, 0.7488], ["Ba", 0.9081, 0.9236, 0.715], ["O", 0.7328, 0.5087, 0.8563], ["Y", 0.608, 0.7963, 0.8911], ["O", 0.4557, 0.0156, 0.7161], ["O", 0.3352, 0.1353, 0.5477], ["O", 0.7545, 0.0853, 0.5476], ["O", 0.1746, 0.3333, 0.9131], ["Ba", 0.2503, 0.6008, 0.573], ["Ba", 0.4914, 0.3996, 0.8721], ["Ba", 0.559, 0.103, 0.5746], ["O", 0.0216, 0.4873, 0.5492], ["O", 0.1306, 0.7167, 0.6625], ["O", 0.1122, 0.7267, 0.8679], ["Ba", 0.1301, 0.9049, 0.5695], ["Ba", 0.8989, 0.6326, 0.7565], ["Ba", 0.8455, 0.4978, 0.5774], ["O", 0.6231, 0.3252, 0.6952], ["O", 0.3287, 0.8651, 0.9759], ["O", 0.5039, 0.0534, 0.66], ["O", 0.9428, 0.9704, 0.6041], ["Y", 0.4226, 0.1461, 0.6883], ["O", 0.3859, 0.5725, 0.6753], ["Ba", 0.1161, 0.4093, 0.8184], ["Ba", 0.735, 0.1171, 0.689], ["O", 0.3252, 0.0205, 0.6027], ["O", 0.6301, 0.3362, 0.5497], ["Ba", 0.6294, 0.1103, 0.7508], ["O", 0.7872, 0.5585, 0.6477], ["O", 0.084, 0.6753, 0.5999], ["O", 0.7666, 0.6497, 0.7162], ["O", 0.8664, 0.1897, 0.913], ["Ba", 0.9011, 0.5264, 0.6895], ["Ba", 0.9875, 0.7775, 0.6335], ["O", 0.0169, 0.544, 0.7943], ["Ba", 0.8291, 0.3799, 0.8831], ["O", 0.3151, 0.0349, 0.843], ["O", 0.6084, 0.3417, 0.9119], ["O", 0.7719, 0.2477, 0.6059], ["Ba", 0.537, 0.4229, 0.7291], ["Ba", 0.5338, 0.6461, 0.8216], ["Ba", 0.6487, 0.6501, 0.6762], ["O", 0.1926, 0.4165, 0.6085], ["O", 0.9569, 0.3319, 0.6735], ["O", 0.0911, 0.2055, 0.8549], ["O", 0.4763, 0.3724, 0.5999], ["Ba", 0.0138, 0.4514, 0.6324], ["Ba", 0.2819, 0.9563, 0.885], ["Y", 0.4361, 0.3553, 0.562], ["O", 0.3855, 0.3562, 0.8252], ["O", 0.3265, 0.6938, 0.8187], ["O", 0.8096, 0.9591, 0.8744], ["Ba", 0.7599, 0.998, 0.629], ["O", 0.1387, 0.7018, 0.7333], ["O", 0.2242, 0.3491, 0.5493], ["O", 0.5231, 0.5677, 0.5473], ["O", 0.6264, 0.8471, 0.9668], ["O", 0.5419, 0.7978, 0.6072], ["O", 0.8398, 0.6679, 0.9629], ["O", 0.4919, 0.4843, 0.9644], ["O", 0.98, 0.9016, 0.7605], ["Ba", 0.6046, 0.2995, 0.6358], ["O", 0.0062, 0.1434, 0.804], ["O", 0.9863, 0.0075, 0.5481], ["O", 0.4901, 0.6303, 0.8678], ["O", 0.1798, 0.3496, 0.9656], ["O", 0.3259, 0.4379, 0.769], ["Ba", 0.0798, 0.7234, 0.942], ["Y", 0.0192, 0.145, 0.8922], ["Ba", 0.0859, 0.1928, 0.759], ["Ba", 0.2306, 0.5835, 0.8827], ["Ba", 0.6419, 0.129, 0.9384], ["Y", 0.1936, 0.1265, 0.8264], ["O", 0.432, 0.8078, 0.9062], ["Ba", 0.4152, 0.6543, 0.9464], ["Y", 0.8685, 0.0842, 0.8378], ["O", 0.6045, 0.3361, 0.7686], ["O", 0.8619, 0.693, 0.5497], ["Y", 0.6585, 0.4982, 0.9414], ["O", 0.7818, 0.9127, 0.672], ["O", 0.4216, 0.9213, 0.7751], ["O", 0.2852, 0.1887, 0.7161], ["Ba", 0.2304, 0.1723, 0.618], ["Ba", 0.2721, 0.654, 0.7685], ["O", 0.037, 0.5235, 0.9152], ["Ba", 0.9896, 0.21, 0.5733], ["Ba", 0.2669, 0.2161, 0.9421], ["O", 0.3685, 0.8312, 0.5381], ["Y", 0.8745, 0.8844, 0.7957]]}, "definitions": "The barrier for holes is the channel's valence edge less the insulator's, and that for electrons is the insulator's conduction edge less the channel's. By our own rule, the glass's valence edge passes over one filled level for every 20 anions, which in oxides usually puts it 0.2 to 0.7 eV under the highest, and with nitrogen can put it further. Its conduction edge passes over up to as many empty levels that are spread over fewer than ten atoms.", "run_times": ["r²SCAN and HSE06 on the channel's crystal (4 atoms): 11 s on 16 vCPUs (Intel Xeon).", "melt, quench and vibrations of the glass with PET-MAD, 6 runs (84 atoms): 1,145 to 1,856 s each on 4 vCPUs (AMD EPYC).", "r²SCAN relaxation of the glass in the DFT code, 6 runs (84 atoms): 411 to 966 s each on 16 vCPUs (Intel Xeon).", "levels of the glass in the DFT code, once with HSE06 and twice with dielectric-dependent PBE0, 6 runs (84 atoms): 288 to 1,102 s each on 16 vCPUs (Intel Xeon).", "melt and quench of the insulator on the channel with PET-MAD, 10 runs (282 atoms): 935 to 1,796 s each on 16 vCPUs (AMD EPYC, Intel Xeon).", "r²SCAN relaxation of the stack in the DFT code, 10 runs (372 atoms): 709 to 2,861 s each on 16 vCPUs (Intel Xeon)."]}